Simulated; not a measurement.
{"formula": "CoPd5P", "space_group": "P4/mmm", "property": "orbital make-up of the electronic states", "method": {"name": "r²SCAN, with Löwdin's projections of the states", "program": "our DFT code", "known_error": "In our tests on 61 crystals, our DFT code and VASP agreed within 0.05 eV on a centre and 1 point on a share nine times in ten, but another choice of orbitals often changes a share by 10 to 60% of itself, and typically moves a centre by 0.1 eV, or by 0.3 for an early metal's d and 0.7 for a metal's p."}, "notes": ["Our DFT code projects the states on free atoms' orbitals, made orthogonal by Löwdin's method, and our own script averages over energy, so counts and shares are approximate.", "A shell's centre is the mean energy of the middle 80% of its filled states, over all its element's atoms, and its marks are the means around their 10% and 90% points. Its count includes its share of the bonds, so a formally empty shell has one too.", "Energies are from the Fermi level, and states are counted down to −12 eV, or −17 for P 3p. A shell may have gaps between its marks, so its centre is a mean and needn't be a level. Weight in a distant band can pull a mark far out, and the centre too.", "Densities of states are of both spins, and are converged to about 5%, except beside narrow peaks and in dips. Those at the Fermi level are averaged over about 0.1 eV, so beside a steep edge they take in its tail.", "The rest of the states lies in shells that aren't named, such as most elements' outer s, or in no orbital, as between the atoms. Most metals' empty p shells aren't projected on, so their neighbours' counts and shares take in part of that weight.", "The remaining notes are on the crystal's structure and ground state.", "r²SCAN puts the magnetic metals Cr, Fe and Co too low in energy beside many of their compounds, so one that has been made can seem unstable, most of all where that element is among its competing phases.", "r²SCAN can give a metal moments that are too large, or that the real one lacks, and can choose the wrong order."], "caution": "The crystal's structure or ground state is in some doubt; see the notes after the results.", "values": {"filled_shells": {"Co 3d": {"electrons_per_atom": 7.4, "centre_eV": -3.11, "lower_mark_eV": -4.9, "upper_mark_eV": -0.9}, "Pd 4d": {"electrons_per_atom": 9.3, "centre_eV": -3.11, "lower_mark_eV": -5.3, "upper_mark_eV": -1.2}, "P 3p": {"electrons_per_atom": 3.4, "centre_eV": -5.41, "lower_mark_eV": -6.9, "upper_mark_eV": -1.2}}, "states_at_the_fermi_level_per_eV_per_atom": 0.28, "mean_states_per_eV_per_atom_in_ranges_from_the_fermi_level": {"−1.5 to 0 eV": 0.89, "−0.3 to 0 eV": 0.32, "0 to 0.3 eV": 0.27, "0 to 1.5 eV": 0.51}, "shares_at_the_fermi_level_percent": {"Pd 4d": 44, "P 3p": 15, "Co 3d": 14, "the rest": 27}, "states_at_the_fermi_level_per_eV_per_atom_of_its_element": {"Co 3d": 0.27, "Pd 4d": 0.17, "P 3p": 0.3}}, "structure": {"cell": {"a": 3.883, "c": 6.789}, "sites": [["Co", "1a", 0, 0, 0], ["Pd", "1c", 0.5, 0.5, 0], ["Pd", "4i", 0, 0.5, 0.2905], ["P", "1d", 0.5, 0.5, 0.5]], "relaxed_in": "r²SCAN", "starting_structure": "a calculated one from the Alexandria database"}, "ground_state": {"method": "r²SCAN", "program": "our DFT code", "energy_above_hull_meV_per_atom": 16, "magnetic_order": "ferromagnetic", "kind_of_order_is_decided_in_this_method": false}, "notes_on_the_results": {"notes": ["Within 1.5 eV of the Fermi level the density of states, per eV and atom and averaged over about 0.1 eV, is highest (1.60) at the lower end of that range. Within 1.5 eV of the Fermi level it is lowest (0.27) at +0.20 eV.", "The remaining notes are on the crystal's structure and ground state.", "The magnetic order is undecided, since the lowest states are too close to rank with confidence."]}, "run_times": {"this_property": ["Our DFT code, r²SCAN single point with density of states (7 atoms, 486 k-points, 2,890-point k-mesh for the density of states, spin-polarised): 26 s on 16 vCPUs (AMD EPYC)."]}}